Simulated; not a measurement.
{"formula": "Co2Rh2Ir3", "space_group": "C2/m", "property": "electric field gradients and quadrupole couplings", "method": {"name": "r²SCAN", "program": "dft", "known_error": "These runs use the DFT code's usual PAW data, as the ground state did."}, "notes": ["The gradients are for atoms at rest. Vzz is the tensor's principal value of largest size. A coupling is the size of eQVzz/h, for the isotope's tabulated quadrupole moment Q (Stone, IAEA, INDC(NDS)-0833, 2021). A site's number counts its element's sites in the structure's order.", "Spin–orbit coupling is left out, which can move the gradients at and beside Ir. In our tests it moved some heavy elements' by next to nothing, and Bi's in Bi₂Se₃ by over half.", "The gradients are those of the magnetic state, whose order, uneven filling of the orbitals or slight distortion can give a site a gradient or an asymmetry that the structure's symmetry forbids. Where it makes a site's atoms differ, the largest is given. An NQR line leaves out the hyperfine field of that order, which would split it.", "The remaining notes are on the crystal's structure and ground state.", "r²SCAN puts the magnetic metals Cr, Fe and Co too low in energy beside many of their compounds, so one that has been made can seem unstable, most of all where that element is among its competing phases.", "r²SCAN can give a metal moments that are too large, or that the real one lacks, and can choose the wrong order."], "caution": "Some of these results are doubtful; see the notes after them.", "structure": {"cell": {"a": 8.801, "b": 2.677, "c": 7.892, "beta": 95.69}, "sites": [["Co", "4i", 0.4309, 0, 0.716], ["Rh", "4i", 0.2855, 0, 0.1456], ["Ir", "2a", 0, 0, 0], ["Ir", "4i", 0.1411, 0, 0.5665]], "relaxed_in": "r²SCAN", "starting_structure": "a calculated one from the Alexandria database"}, "values": {"sites": {"Co": {"Vzz_1e21_V_per_m2": -1.89, "asymmetry": 0.56, "isotope": "59Co", "quadrupole_coupling_size_MHz": 19.2, "highest_NQR_line_MHz": 3.97}, "Rh": {"Vzz_1e21_V_per_m2": -1.05, "asymmetry": 0.03}, "Ir1": {"Vzz_1e21_V_per_m2": 8.85, "asymmetry": 0.55, "Vzz_axis": "at 74° to its shortest bond (to Co)", "isotope": "191Ir", "quadrupole_coupling_size_MHz": 175, "highest_NQR_line_MHz": 91.7}, "Ir2": {"Vzz_1e21_V_per_m2": -3.76, "asymmetry": 0.73, "Vzz_axis": "along b (towards a neighbouring Ir)", "isotope": "191Ir", "quadrupole_coupling_size_MHz": 74.2, "highest_NQR_line_MHz": 40.2}}}, "ground_state": {"method": "r²SCAN", "program": "dft", "energy_above_hull_meV_per_atom": 49, "magnetic_order": "antiferromagnetic"}, "notes_on_the_results": {"notes": ["By Löwdin's projections in the DFT code, Ir1's d orbitals hold 7.91 electrons, and dxy + dx²−y² − (dxz + dyz)/2 − dz² is +0.12, with z along the axis of Vzz; Ir2's d orbitals hold 7.91 electrons, and dxy + dx²−y² − (dxz + dyz)/2 − dz² is +0.03, with z along the axis of Vzz. These counts move charge from anions to cations, so they compare only between sites with like neighbours, and to about 0.03 electron. A positive imbalance makes Vzz more positive, but uneven p orbitals, which aren't counted, often outweigh it.", "The gradient at Ir1 and Ir2 is less sure than the known error says.", "At Co and Rh, a coarser mesh of k-points may change the gradient by up to a quarter, or by 0.04 × 10²¹ V/m² where it is small."]}, "run_times": {"this_property": ["r²SCAN single point with electric field gradients (14 atoms, 1,080 k-points, spin-polarised): 5.8 min on 16 vCPUs (Intel Xeon).", "r²SCAN single point with electric field gradients on a coarser k-mesh as a check (14 atoms, 540 k-points, spin-polarised): 2.1 min on 16 vCPUs (Intel Xeon).", "r²SCAN single point (14 atoms, 540 k-points, spin-polarised): 84 s on 16 vCPUs (AMD EPYC).", "Together these used 2.5 vCPU-hours."]}}